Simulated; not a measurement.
{"formula": "K2MgMnCl6", "space_group": "R-3m", "property": "refractive index and optical absorption", "method": {"name": "r²SCAN+U+rVV10 by independent particles, moved to HSE06's gap, without excitons, local fields, phonons or spin–orbit coupling", "program": "dft", "known_error": "We have no test on magnets, and in our tests on 54 other crystals with direct gaps over 1.2 eV, it missed the refractive index measured below the gap by 3% on average."}, "notes": ["In a magnet one shift for all transitions is crude, and those within an ion's own shell, which colour many such crystals, are missing.", "The onsets share the error of HSE06's gap. We have no test on such salts of divalent manganese, and in our tests on ten ionic halides without moments, to which it gave 4 to 6 eV, HSE06 was 1.1 to 2.6 eV narrower than the measured band gap.", "The remaining notes are on the crystal's structure and ground state.", "In our tests on five chlorides and bromides, the gap in r²SCAN with a U was up to 1.5 eV too narrow.", "r²SCAN+U+rVV10 can choose the wrong magnetic order, or give one to a crystal that really has none."], "structure": {"cell": {"a": 6.981, "c": 35.516}, "sites": [["K", "6c", 0, 0, 0.1239], ["K", "6c", 0, 0, 0.2908], ["Mg", "6c", 0, 0, 0.4136], ["Mn", "3a", 0, 0, 0], ["Mn", "3b", 0, 0, 0.5], ["Cl", "18h", 0.1642, 0.8358, 0.4565], ["Cl", "18h", 0.1672, 0.8328, 0.041]], "relaxed_in": "r²SCAN+U+rVV10 (U = 1.7 eV on Mn)", "starting_structure": "a calculated one from the Alexandria database"}, "values": {"refractive_index_at_long_wavelengths": 1.68, "electronic_permittivity": 2.81, "refractive_index_at_589_nm": 1.7, "birefringence_at_long_wavelengths": 0.009, "birefringence_at_589_nm": 0.009, "abbe_number": 47, "onset_of_direct_absorption_at_1_per_μm_eV": 6.04, "onset_above_band_gap_eV": 0.74, "onset_of_direct_absorption_at_10_per_μm_eV": 6.62, "direct_absorption_at_589_nm_per_μm": 0, "efficiency_of_an_ideal_solar_cell_0.5_μm_thick_by_direct_absorption_percent": 0.0}, "ground_state": {"method": "r²SCAN+U+rVV10", "program": "dft", "energy_above_hull_meV_per_atom": 34, "magnetic_order": "antiferromagnetic"}, "notes_on_the_results": {"notes": ["Every transition is moved up by 0.90 eV, which makes the least direct gap 5.29 eV, as in HSE06. That is also its band gap.", "The transition across r²SCAN+U+rVV10's least direct gap is forbidden or nearly so: its Kane energy 2|p|²/m is under 0.01 eV. The first transition at that point whose mean Kane energy is 1 eV or more lies 1.34 eV higher.", "Direct absorption that is under 1 per μm, but can still matter in a thick piece, begins at the least direct gap of 5.29 eV.", "Some polarisation reaches 1 per μm at 5.47 eV, and each has done so by 6.21 eV. But they don't all reach it at once until 6.42 eV. By axis, it is first reached at 6.19 eV across c and 5.48 eV along c.", "Up to 12 eV, the mean ε₂, smoothed by 0.1 eV, has a peak of 4.6 at 10.2 eV."]}, "run_times": {"this_property": ["HSE06 single point with band energies (40 atoms, 9 k-points, bands at 8 k-points, spin-polarised): 3.5 min on 32 vCPUs (Intel Xeon).", "r²SCAN+U+rVV10 single point with independent-particle optics (40 atoms, 54 k-points, 371 bands, k·p interpolation between the k-points, spin-polarised): 4.6 min on 16 vCPUs (Intel Xeon).", "r²SCAN+U+rVV10 single point with independent-particle optics (40 atoms, 54 k-points, 1 k-point for the optics, 111 empty bands, spin-polarised): 2.2 min on 16 vCPUs (Intel Xeon).", "Together these used 3.7 vCPU-hours."]}}